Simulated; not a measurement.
{"step": "dmap* + CH3CH2OH* → Hdmap* + CH3CH2O*", "abbreviations": {"Hdmap": "1-dimethylamino-2-propanol, C5H13NO", "dmap": "1-dimethylamino-2-propoxide, C5H12NO"}, "face": "Cu(111)", "about": "Part of a network of reactions for the thermal atomic layer deposition of Cu on itself. The slab was cut from the crystal at rev-vdW-DF2's lattice (a = 3.608 Å), and is 6.2 Å thick, with its lowest 50% of atoms held. In rev-vdW-DF2's tests of this slab with Cl, CO and an adatom, a finer k-mesh than the energies' moved an energy of adsorption by up to 0.02 eV (1.4%), a wider cell (where the site was the same) by 0.03 eV (2.2%), and more held layers by 0.04 eV (3.0%), where the percentages are of those energies' mean size.", "method": "Plane-wave PAW DFT in our DFT code. rev-vdW-DF2 made the structures and vibrations, from starts that learned potentials proposed, and r²SCAN+rVV10, optB88-vdW and RPBE are single points on those structures. optB88-vdW is close kin to rev-vdW-DF2, so their agreement shows little, and RPBE has no dispersion, so it binds large fragments too weakly. A star marks what is adsorbed. Each fragment is alone in its cell on a clean face, where a film that grows is crowded and rough. Energies are electronic, with no zero-point energy unless they say so. The slab is Cu100, with its lowest 50 atoms held, in a cell of 1.41 nm² by 25 Å, with a dipole correction. Its k-mesh is 2×2 shifted for structures and 3×3 shifted for energies, which are extrapolated from a Gaussian smearing of 0.2 eV. Each energy had a search for lower electronic states. rev-vdW-DF2's also tested for a magnet, and the other methods have spin only where it found one. Wavenumbers are with the slab held still, so by the reduced mass the stretch of a bond to one of its atoms is too low, by up to about half where that atom is much the lighter. Reactants and products are each at their lowest found, and apart, from runs that aren't among those timed here. Atoms count as bonded within 1.22 times the sum of their covalent radii plus 0.1 Å, and hollows of different stacking aren't told apart.", "search": "The learned potential PET-MAD began 18 scans and 40 guesses with the bonds half made, and refined the lowest, which it also tried at 24 other places. Another learned potential climbed from 32 copies of the lowest tops. DFT tried 5 of the lowest paths, and a lower one may exist. Moves between sites and conformers are taken to be faster than the step. One calculator jumped between all these structures, which is the likely cause of any warning on its trajectory's energy.", "known_errors": ["Against 15 barriers of small molecules on Ru, Rh, Ir and NiAl, derived from measurements (three are those of functionals that match molecular beams, one of them RPBE), the mean absolute error was 0.41 eV (46% of the mean size) in rev-vdW-DF2, 0.50 (55%) in r²SCAN+rVV10, 0.35 (39%) in optB88-vdW and 0.16 (18%) in RPBE. On average rev-vdW-DF2 put the 7 from the gas 0.56 eV (77%) too low, the 5 splittings on the surface 0.29 eV (31%) too low and the 3 recombinations 0.28 eV (22%) too high. In rev-vdW-DF2, 29 differences between them of over 0.2 eV (0.87 on average) were 58% off, and 86% had the right sign. So rev-vdW-DF2 missed our pass mark (0.2 eV and 25%, with differences under 50% off and 85% right in sign). RPBE met it. Trends between faces are barely tested. No measured case had a halogen, a precursor or a large ligand, or was on Mo or a silicide.", "A random 162 steps were searched again on PET-MAD alone, about three times as hard and from another seed. In rev-vdW-DF2 its top was over 0.1 eV lower (about 14% of a typical barrier) in 24, and that much higher in 11. Only 10 of the lower ones were converged saddles that lead to the products, and those were at most 0.5 eV lower.", "As a test of the program alone, VASP made r²SCAN+rVV10 single points on the same structures for 1099 steps of smaller fragments without spin. Its barriers differed from our DFT code's by a mean 0.004 eV (0.6% of their mean size), and by at most 0.03."], "outcome": "The top is a saddle that was converged on DFT's forces, with a negative curvature along its mode. DFT relaxations from its two sides gave the structures before and after it. Those could stop at 0.05 eV/Å, so either may be a shelf and no true minimum.", "top_above_the_reactants_eV": {"rev-vdW-DF2": 0.2, "r²SCAN+rVV10": 0.32, "optB88-vdW": 0.19, "RPBE": 0.2, "range": "0.13 eV, 57% of their mean size (0.13 eV without RPBE)"}, "reaction_energy_eV": {"rev-vdW-DF2": 0.2, "r²SCAN+rVV10": 0.29, "optB88-vdW": 0.19, "RPBE": 0.08, "range": "0.21 eV, 111% of their mean size (0.10 eV without RPBE)", "signs": "agree"}, "rates": {"about": "By transition-state theory, at kT/h over the highest in free energy of the top and the two sides, with no tunnelling, diffusion or count of equivalent paths. Where two fragments meet, a constant is per site, and is to be multiplied by both coverages. The adsorbate's atoms vibrate harmonically on a rigid slab, with imaginary modes and those under 50 cm⁻¹ raised to that, which understates the entropy of what is loosely bound.", "°C": [200, 300, 400], "forward": {"rev-vdW-DF2_zero_point_change_to_the_top_eV": -0.06, "rev-vdW-DF2_prefactor_over_the_top_at_300_°C_per_s": "5.9e+11", "log10_rate_constant_per_s": {"rev-vdW-DF2": [10.3, 10.6, 10.7], "r²SCAN+rVV10": [9.1, 9.5, 9.8], "optB88-vdW": [10.5, 10.7, 10.8], "RPBE": [10.4, 10.6, 10.7], "range": [1.4, 1.2, 1.0], "range_without_RPBE": [1.4, 1.2, 1.0]}}, "backward": {"rev-vdW-DF2_zero_point_change_to_the_top_eV": -0.05, "rev-vdW-DF2_prefactor_over_the_top_at_300_°C_per_s": "4.2e+11", "log10_rate_constant_per_s": {"rev-vdW-DF2": [12.1, 12.0, 11.9], "r²SCAN+rVV10": [11.8, 11.7, 11.7], "optB88-vdW": [12.2, 12.1, 12.0], "RPBE": [10.8, 10.9, 11.0], "range": [1.4, 1.2, 1.0], "range_without_RPBE": [0.4, 0.4, 0.3]}}}, "in_rev-vdW-DF2": {"apart": {"dmap*": "O to 3 Cu; N to 1 Cu", "CH3CH2OH*": "no bond to the slab", "CH3CH2O*": "O to 3 Cu", "Hdmap*": "N to 1 Cu"}, "along_the_path": {"before": {"eV_against_the_top_on_the_structures_mesh": -0.07, "parting_O27–H28_Å": 1.06, "forming_O7–H28_Å": 1.42, "bonded": "O to 1 Cu (×2); N to 1 Cu"}, "top": {"eV_against_the_top_on_the_structures_mesh": 0.0, "parting_O27–H28_Å": 1.35, "forming_O7–H28_Å": 1.1, "bonded": "O to 1 Cu (×2); N to 1 Cu"}, "after": {"eV_against_the_top_on_the_structures_mesh": -0.04, "parting_O27–H28_Å": 1.48, "forming_O7–H28_Å": 1.04, "bonded": "O to 1 Cu; O to 2 Cu"}}, "at_the_top": {"bonds_to_the_slab_Å": {"O7–Cu(s)": [2.01], "N11–Cu(s)": [2.28], "O27–Cu(s)": [2.0]}, "own_bonds_Å": {"C1–C5": 1.52, "C5–O7": 1.42, "C5–C8": 1.53, "C8–N11": 1.49, "N11–C12": 1.48, "N11–C16": 1.48, "C20–C24": 1.52, "C24–O27": 1.43}, "bader_charge_e": -0.56, "bader_charges_e": {"C1": 0.02, "C5": 0.52, "O7": -1.13, "C8": 0.29, "N11": -0.93, "C12": 0.29, "C16": 0.29, "C20": 0.03, "C24": 0.51, "O27": -1.1}, "work_function_eV": {"clean": 5.04, "with_it": 3.96}, "d_band_centre_of_the_bonded_atoms_when_clean_eV": -2.45, "largest_move_of_a_slab_atom_Å": 0.24, "wavenumbers_cm-1": "13i 42 44 59 62 81 104 117 123 176 184 197 202 207 235 278 304 322 334 349 383 430 449 471 499 541 780 808 849 867 892 924 989 1007 1008 1055 1067 1070 1076 1078 1124 1136 1149 1170 1220 1252 1263 1280 1290 1336 1350 1351 1362 1382 1395 1405 1411 1421 1427 1429 1431 1432 1439 1443 1450 1455 1716 2830 2854 2865 2871 2874 2882 2905 2926 2931 2950 2980 2988 2995 2995 3004 3022 3032", "structure_Å": "C1 0.00 0.00 3.64; H2 0.70 -0.32 2.85; H3 0.12 1.08 3.79; H4 0.27 -0.52 4.57; C5 -1.44 -0.31 3.23; H6 -2.12 0.06 4.01; O7 -1.76 0.39 2.03; C8 -1.62 -1.82 3.09; H9 -0.81 -2.24 2.46; H10 -1.50 -2.25 4.11; N11 -2.90 -2.29 2.52; C12 -3.04 -3.72 2.87; H13 -3.95 -4.13 2.42; H14 -3.09 -3.84 3.98; H15 -2.17 -4.28 2.50; C16 -4.06 -1.57 3.09; H17 -4.06 -1.63 4.19; H18 -4.98 -2.03 2.71; H19 -4.05 -0.52 2.78; C20 -4.69 2.57 3.95; H21 -4.80 3.35 4.72; H22 -4.36 1.65 4.45; H23 -5.67 2.38 3.49; C24 -3.69 3.00 2.89; H25 -4.03 3.95 2.42; H26 -2.70 3.21 3.33; O27 -3.57 1.99 1.88; H28 -2.59 1.10 2.12; Cu(s) -1.55 0.03 0.07; Cu(s) -2.89 -2.18 0.24; Cu(s) -2.89 2.36 0.03"}}, "notes": ["Whatever has over nine atoms other than H is in a wider cell than the rest. Each energy is taken against its own cell's clean slab."], "run_times": ["a search for a fragment's poses with the learned potential PET-MAD (119 atoms): 1,808 s on 16 vCPUs (Intel Xeon).", "a search for a step's saddles with the learned potential PET-MAD (128 atoms): 2,147 s on 16 vCPUs (AMD EPYC).", "rev-vdW-DF2 search for a saddle and its ends in our DFT code, with the learned potential PET-MAD choosing the steps, 2 runs (128 atoms): 1,071 to 4,576 s each on 16 vCPUs (AMD EPYC, Intel Xeon).", "rev-vdW-DF2 relaxation of a slab in our DFT code (100 atoms): 52 s on 16 vCPUs (AMD EPYC).", "rev-vdW-DF2 single point on a slab in our DFT code, with a search for lower electronic states, 3 runs (100 to 128 atoms): 39 to 812 s each on 16 vCPUs (AMD EPYC, Intel Xeon).", "r²SCAN+rVV10 single point on a slab in our DFT code, with a search for lower electronic states, 2 runs (100 to 128 atoms): 264 to 1,141 s each on 16 vCPUs (AMD EPYC, Intel Xeon).", "optB88-vdW single point on a slab in our DFT code, with a search for lower electronic states, 2 runs (100 to 128 atoms): 114 to 194 s each on 16 vCPUs (AMD EPYC, Intel Xeon).", "RPBE single point on a slab in our DFT code, with a search for lower electronic states, 2 runs (100 to 128 atoms): 118 to 389 s each on 16 vCPUs (Intel Xeon).", "searches for saddles and their ends with a learned potential, and not DFT (128 atoms): 21 s on one shared H100.", "rev-vdW-DF2 force constants of an adsorbate by finite differences in our DFT code, 5 runs (128 atoms): 1,356 to 3,156 s each on 16 vCPUs (AMD EPYC, Intel Xeon)."]}